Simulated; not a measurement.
{"formula": "K4Ca(CN2)3", "space_group": "Im-3m", "property": "effective masses", "method": {"name": "r²SCAN without spin–orbit coupling or phonons, as the bare bands' conductivity masses, averaged over each edge's carriers at 300 K", "program": "The DFT code and BoltzTraP2 26.3.1", "known_error": "In our tests against HSE06 with spin–orbit coupling, r²SCAN's mean masses were 8% off for the electrons of 12 semiconductors and 13% off for the holes of nine, which were mostly too light."}, "notes": ["The distance to the next band is the least at one k-point, among the states within 0.1 eV of the edge.", "The remaining notes are on the crystal's structure and ground state.", "The gap in r²SCAN is typically 20 to 30% too narrow, by our tests."], "caution": "Some of these results are doubtful; see the notes after them.", "values": {"electron_mass_mₑ": 0.99, "electron_density_of_states_mass_mₑ": 5.9, "effective_density_of_conduction_states_at_300_K_per_cm3": 3.6e+20, "conduction_bottom_at": "N", "distance_to_the_next_conduction_band_eV": 0.0, "hole_mass_mₑ": 1.7, "hole_density_of_states_mass_mₑ": 3.3, "effective_density_of_valence_states_at_300_K_per_cm3": 1.5e+20, "valence_top_at": "H", "distance_to_the_next_valence_band_eV": 0.0}, "structure": {"cell": {"a": 7.632}, "sites": [["K", "8c", 0.25, 0.25, 0.25], ["Ca", "2a", 0, 0, 0], ["C", "6b", 0, 0.5, 0.5], ["N", "12e", 0.3379, 0, 0]], "relaxed_in": "r²SCAN", "starting_structure": "a calculated one, made by putting other elements into a structure from the Materials Project or the Crystallography Open Database and relaxing it with the learned potential PET-OMat"}, "ground_state": {"method": "r²SCAN", "program": "dft", "energy_above_hull_meV_per_atom": 41, "magnetic_order": "none"}, "notes_on_the_results": {"notes": ["Three bands meet at the valence top, to within 5 meV.", "HSE06 puts the conduction bottom at Γ, so the electrons' masses may differ from these.", "The remaining notes are on the crystal's structure and ground state.", "The crystal lies 41 meV per atom above another structure of this formula, one from our own calculations in space group R-3m."]}, "run_times": {"this_property": ["r²SCAN single point with band energies, 2 runs (14 atoms, 4×4×4 k-mesh): 8 s (bands at 20 k-points) and 17 s (bands at 65 k-points) on 4 vCPUs (Intel Xeon).", "r²SCAN single point with band energies, 4 runs (14 atoms, 4×4×4 k-mesh): from 6 s (bands at 124 k-points) to 9 s (bands at 320 k-points) on 16 vCPUs, summing to 33 s.", "BoltzTraP2, band interpolation and Boltzmann transport (14 atoms, 9 bands, 411 irreducible k-points): 15 s on 4 vCPUs (Intel Xeon).", "Together these used 11 vCPU-minutes."]}}